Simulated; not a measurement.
{"formula": "KTl2VF6", "space_group": "P2_1/c", "property": "relaxed structure and formation energy", "method": {"name": "r²SCAN+U (U = 1 eV on V)", "program": "our DFT code", "known_error": "On oxides and halides with a U in our tests, it missed measured formation enthalpies by 0.03 eV per atom and volumes by 1% on average. Its competing phases and elements may have used any of our builds. Put on one zero, their energies agreed within 0.13 meV per atom in nine of ten, but about one magnetic run in fifty ended in another state."}, "notes": ["A learned potential took the relaxation's first steps, and DFT finished it. No distortion of lower symmetry was looked for, except any that an order of spins or orbitals brings, so the crystal may be unstable against one.", "The values with spin–orbit coupling rest on a further run, with no atom moved and the spins started along c. All the others leave it out. In our tests on six compounds, our DFT code and VASP differed by 0.01 eV per atom on average in the coupling's effect on the formation energy.", "The hull is built from a list of measured and predicted phases of these elements, in the same method. Most of those were relaxed by a learned potential and then loosely by DFT, which in a few left the potential's cell as it was.", "The energies of the metals with a U, and of O₂, F₂ and Cl₂, each have a shift that is fitted to measured formation enthalpies.", "In our tests on fluorides of Cr and Co, the method favoured the metal's higher valence by about 0.2 eV per metal atom, which bears on the energy above the hull.", "A label such as F1 counts that element's sites, in the structure's order.", "The formation energy is relative to bcc K, hcp Tl, V's fitted energy and F₂'s fitted energy.", "Our list of phases has no other structure of this formula, so none was compared.", "In our tests on five chlorides and bromides, the gap in r²SCAN with a U was up to 1.5 eV too narrow. We have tested no fluoride, whose gap may be several eV too narrow.", "r²SCAN+U can choose the wrong magnetic order, or give one to a crystal that really has none."], "caution": "Some of these results are doubtful; see the notes after them.", "structure": {"cell": {"a": 6.002, "b": 6.583, "c": 10.822, "beta": 124.63}, "sites": [["K", "2a", 0, 0, 0], ["Tl", "4e", 0.2248, 0.0315, 0.7336], ["V", "2d", 0.5, 0, 0.5], ["F", "4e", 0.2186, 0.1681, 0.4955], ["F", "4e", 0.2735, 0.7324, 0.9599], ["F", "4e", 0.3194, 0.0424, 0.2872]], "relaxed_in": "r²SCAN+U (U = 1 eV on V)", "before_relaxation": {"source": "a calculated one from the Alexandria database", "space_group": "P2_1/c", "cell": {"a": 6.227, "b": 6.564, "c": 10.988, "beta": 124.29}, "sites": [["K", "2a", 0, 0, 0], ["Tl", "4e", 0.2356, 0.0374, 0.7419], ["V", "2d", 0.5, 0, 0.5], ["F", "4e", 0.2164, 0.1701, 0.4803], ["F", "4e", 0.2824, 0.7451, 0.9556], ["F", "4e", 0.3485, 0.0362, 0.2856]]}}, "values": {"formation_energy_eV_per_atom": -2.712, "energy_above_hull_meV_per_atom": 0, "band_gap_eV": 1.79, "gap_is_direct": false, "least_direct_gap_eV": 1.83, "density_g_per_cm3": 5.78, "volume_Å3_per_atom": 17.59, "magnetic_order": "ferromagnetic", "kind_of_order_is_decided_in_this_method": false, "net_moment_μB_per_formula_unit": 2.0, "formation_energy_with_spin_orbit_eV_per_atom": -2.672, "band_gap_with_spin_orbit_eV": 1.78, "dimensions_of_bonding": 3, "is_polar": false, "nearest_neighbours_Å": {"V–F": 1.93, "K–F": 2.56, "Tl–F": 2.71}, "neighbours": {"K": "6 F (2 at 2.56, 2 at 2.58 and 2 at 2.61 Å) [KF₆ octahedron, angles 79 to 101°]", "Tl": "7 F at 2.71 to 3.18 Å [1 more F at 3.34 Å]", "V": "6 F (4 at 1.93 and 2 at 2.00 Å) [VF₆ octahedron]", "F1": "1 V at 2.00 Å, 1 K at 2.56 Å and 2 Tl at 2.71 and 2.73 Å", "F2": "1 V at 1.93 Å, 1 K at 2.61 Å and 2 Tl at 2.82 and 3.02 Å", "F3": "1 V at 1.93 Å, 1 K at 2.58 Å and 3 Tl (1 at 2.86, 1 at 2.91 and 1 at 3.18 Å)"}, "shortest_distances_of_other_pairs_Å": {"Tl–V": 3.59, "K–Tl": 3.72}, "lowest_mixture_of_other_formulas": [{"formula": "Tl3VF6", "space_group": "P2_1/c", "share_of_atoms": 0.667, "formation_energy_eV_per_atom": -2.471, "structure_is_from": "Alexandria"}, {"formula": "K3VF6", "space_group": "P2_1/c", "share_of_atoms": 0.333, "formation_energy_eV_per_atom": -3.169, "structure_is_by_analogy": true}], "energy_above_that_mixture_meV_per_atom": -8}, "notes_on_the_results": {"notes": ["The lowest orders that were compared lie within 1 meV per magnetic atom of each other, so in this method the crystal would order only below about 10 K, if at all, unless other pairs of spins couple more strongly.", "Through its 7 F, Tl shares a face with 1 V, edges with 3 Tl and 1 V, and corners with 4 Tl and 2 V. Through its 6 F, V shares faces with 2 Tl, edges with 2 Tl, and corners with 4 Tl. That count leaves out K.", "The magnetic order is undecided, since the lowest states are too close to rank with confidence.", "The gap depends on the order: in r²SCAN+U and on the same k-points, another state, with opposed spins and no net moment, has a gap that is 0.06 eV wider.", "Occupations of the d shells' natural orbitals, out of 1 for each spin, with U = 1 eV on V: V, majority 0.99 × 2, 0.23, 0.18, 0.12 and minority 0.19, 0.17, 0.09, 0.07 × 2.", "The electrons with a U may settle in several states, and this is the lowest that a search found in this cell.", "The band gap is indirect, from the zone-boundary point k = (0.5, 0, −1) to Γ. Both edges of the gap belong to the majority spin. The least direct gap within one spin lies at the zone-boundary point k = (0.5, 0, −1). Here k is in the reciprocal axes of the conventional cell."]}, "run_times": {"relaxation_and_ground_state": ["The learned potential PET-OMat, first guess at the structure, which DFT may not use (20 atoms): 10 s on 4 vCPUs (AMD EPYC).", "Our DFT code, r²SCAN+U single point, 9 runs (20 atoms): from 21 s (24 k-points, light settings) to 50 s (24 k-points, spin-polarised) on 4 vCPUs (Intel Xeon), summing to 5.0 min.", "Our DFT code, r²SCAN+U single point, 11 runs (spin-polarised): from 13 s (20 atoms, 24 k-points, light settings) to 95 s (40 atoms, 60 k-points) on 16 vCPUs (Intel Xeon), summing to 7.7 min.", "Our DFT code, r²SCAN+U search for the lowest filling of the orbitals, 2 runs (20 atoms, 8 k-points, spin-polarised, light settings): 59 s to 6.4 min each on 4 vCPUs (Intel Xeon).", "Our DFT code, r²SCAN+U relaxation (20 atoms, 24 k-points, spin-polarised, 13 steps): 51 s on 16 vCPUs (Intel Xeon).", "Our DFT code, r²SCAN+U single point with band energies, 3 runs (20 atoms, spin-polarised): from 20 s (24 k-points, bands at 16 k-points) to 41 s (120 k-points, bands at 76 k-points) on 16 vCPUs (Intel Xeon), summing to 88 s.", "Our DFT code, r²SCAN+U+SOC single point with band energies (20 atoms, 24 k-points, bands at 16 k-points): 34 s on 16 vCPUs (Intel Xeon).", "Together these used 3.6 vCPU-hours."]}}